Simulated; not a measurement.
{"formula": "La2Pd4GaSb3", "space_group": "P-4m2", "property": "optical response and colour of a metal", "method": {"name": "r²SCAN", "program": "dft", "known_error": "In our tests on 21 metals, its reflectance near 633 nm missed the measured one by 4 percentage points in the median, but by 19 to 28 in copper, TiN and AuAl₂, and in an earlier test by 38 in VN."}, "notes": ["The spectrum is that of independent particles, without local fields or spin–orbit coupling. The free electrons' damping isn't calculated, but taken as 0.1 eV. The transitions between bands are smeared by 0.1 eV, and their lifetimes, which would smooth peaks and dips, are left out.", "A reflectance is a flat surface's at normal incidence, and the colour is that of its mirror reflection in daylight. They and ε are means over polarisations. The film is free-standing and has that mean ε, and the sunlight is AM1.5G. The sphere is far smaller than the wavelength, and a value for a range is a mean over photon energy.", "r²SCAN misplaces the f levels of La, so the transitions from or to them are unreliable.", "The lowest plasmon is taken as the first energy at which ε₁ rises through zero with an ε₂ under 2, or under 5 if that zero is sharp. The strongest peak of energy loss can lie far higher. Over 8 eV ε₁ often grazes zero, so the plasmon can be many eV wide, and another zero could have counted. Its energy hasn't been tested against measurement."], "values": {"unscreened_plasma_energy_of_free_electrons_eV": 4.26, "least_unscreened_plasma_energy_over_polarisations_eV": 3.44, "polarisation_of_plasmon_and_onset": "across c", "lowest_plasmon_eV": 12.46, "interband_onset_eV": null, "reflectance_percent": {"450 nm": 40, "550 nm": 47, "633 nm": 47, "650 nm": 48}, "permittivity_at_633_nm": {"ε1": 0.07, "ε2": 13}, "interband_ε2": {"0.5 eV": 46, "0.75 eV": 29, "1 eV": 21, "1.25 eV": 14, "1.5 eV": 14, "2 eV": 13, "3 eV": 9.6, "5 eV": 6.8}, "colour_CIELAB": {"L*": 73, "a*": -2, "b*": 6, "C*": 6}, "sunlight_absorbed_by_an_opaque_piece_percent": 46, "daylight_through_a_10_nm_film_percent": 34, "width_of_hyperbolic_range_eV": 0.0, "absorption_of_a_small_sphere_in_water_um2_per_um3": {"400 to 700 nm": 20, "700 to 1350 nm": 8.5}, "mean_interband_ε2_from_800_to_2500_nm": 23}, "structure": {"cell": {"a": 4.536, "c": 10.675}, "sites": [["La", "2g", 0, 0.5, 0.2488], ["Pd", "1a", 0, 0, 0], ["Pd", "1b", 0.5, 0.5, 0], ["Pd", "2g", 0, 0.5, 0.6212], ["Ga", "1c", 0.5, 0.5, 0.5], ["Sb", "1d", 0, 0, 0.5], ["Sb", "2g", 0, 0.5, 0.8657]], "relaxed_in": "r²SCAN", "starting_structure": "a calculated one from the Alexandria database"}, "ground_state": {"method": "r²SCAN", "program": "dft", "energy_above_hull_meV_per_atom": 15, "magnetic_order": "none"}, "notes_on_the_results": {"notes": ["The free electrons' plasma energy is 4.26 eV (4.6 across c and 3.4 along c). The plasmon is given for light polarised across c, where the crystal conducts best. That polarisation's ε₁ first rises through zero at 1.44 eV, but with an ε₂ of 15 that is too damped to count as a plasmon. The lowest zero that is sharp, or has little loss, is the plasmon at 12.46 eV.", "For light polarised across c, the ε₂ of the transitions between bands is already over 1 at 0.3 eV, the lowest energy that is looked at, so no onset is given. A clear window, in which it stays under 1 just above the plasmon, is looked for only where the plasmon lies under 5 eV.", "At 633 nm, depending on the polarisation, it reflects 48% across c and 45% along c, a contrast of 3 points.", "The absorption of a small sphere of it in water has no strong, clear peak between 0.5 and 5 eV, but rises to 54 μm² per μm³ by 5 eV. The sphere's plasmon needs ε₁ near −3.5 and a small ε₂.", "From 4.95 eV to 6.05 eV, ε₁ is negative for one polarisation and positive for another, and that is the widest of several such stretches. But to count as hyperbolic it has to be larger in size than ε₂ in both, and no such range is 0.05 eV wide. Within that stretch it comes nearest at 5.39 eV, where ε is 1.4 + 7.9i across c and −1.3 + 7.1i along c."]}, "run_times": {"this_property": ["r²SCAN single point with independent-particle optics (10 atoms, 256 k-points, 128-point k-mesh for the optics, 185 bands, k·p interpolation between the k-points): 2.9 min on 4 vCPUs (AMD EPYC)."]}}